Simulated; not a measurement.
{"molecule": "HfEt(NMe2)3", "what": "The cross section and rate for the ionisation of tris(dimethylamido)(ethyl)hafnium by electrons, with its polarisability, in the gas", "formula": "C8H23HfN3", "ligands": {"Et": "ethyl", "NMe2": "dimethylamido"}, "about": "Each species is calculated as one molecule in vacuum, in its lowest form found. Molecules are chosen to fill series, and some have never been made.", "series": ["The ions of Hf(NMe2)3X, in the gas", "The ions of HfEt(NMe2)ₙ, in the gas"], "method": {"structure": "The lowest form found of the neutral, a singlet, from starts that the learned potential OrbMol-v2 proposed. It was relaxed in ωB97X-D3(BJ), in PySCF.", "cross_section": "The binary-encounter-Bethe (BEB) model of Kim and Rudd (Phys. Rev. A 50, 3954), a formula with no fitted constant, on the binding and kinetic energies of Hartree–Fock orbitals from PySCF 2.15.1. Those are in def2-TZVP. The level with the largest share (52%) of the orbital that ωB97X-D3(BJ)'s ion lacks is moved to ωB97M-V's vertical ionisation energy, as is any that lies above that, and the others keep Hartree–Fock's energies, which are often too deep. The rates depend strongly on those levels, so they're rougher than the peak. It's the total over all the ions that a collision gives, but leaves out excitation followed by autoionisation. Orbitals of like energies are listed together. Atoms beyond Ne have that basis uncontracted, and SBKJC core potentials, after Huo and Kim (Chem. Phys. Lett. 319, 576). Ionisation from those cores is left out.", "on_G₀W₀'s_levels": "The same sum, on ωB97X-D3(BJ)'s orbitals in that basis, with their binding energies from PySCF's G₀W₀ (density-fitted, by analytic continuation), and with no level moved. Each estimates a band of the photoelectron spectrum, without spin–orbit coupling, though beyond about 20 eV a real band often breaks up into satellites. Levels that DFT puts deeper than 40 eV only keep DFT's energies, and are marked so. A level's make-up is Löwdin's, in the free atoms' orbitals.", "dipole_and_polarisability": "ωB97M-V without its VV10 term, in PySCF, with all electrons in x2c-TZVPPall and diffuse functions. The polarisability is the electronic part alone, from the dipole in small static fields."}, "checks_against_measurements": ["On 1 measured peak cross section of a transition metal's compound, BEB on Hartree–Fock's levels is off by 0.30 Å² (2.0%), but that is too few to judge. BEB on G₀W₀'s levels is off by 9.7%.", "The rates, and the cross sections away from the peak, aren't checked.", "On 23 measured first photoelectron bands of transition metals' compounds (mostly closed shells), G₀W₀ is off by a mean of 0.25 eV (2.6%) and at most 0.7 eV, which passes the limit of 5% that was set beforehand. Their deeper levels aren't checked.", "On 16 measured polarisabilities (of hydrides, halides, three metallocenes and OsO4), ωB97M-V is off by a mean of 0.31 Å³ (3.6%), which passes the limit of 6% that was set beforehand, as do its trends. It had no case like this one, so this counts as unchecked."], "vertical_ionisation_energy_eV": {"ωB97M-V": 7.92, "PBE0-D3(BJ)": 7.34, "r²SCAN-D4": 6.98, "B2GP-PLYP-D3(BJ)": 7.9}, "Hartree–Fock_orbitals_[binding_eV,kinetic_eV,electrons]": [[9.1, 37.4, 2, "moved to the ionisation energy"], [9.3, 39.3, 4], [9.6, 33.6, 2], [12.3, 40.2, 6], [12.6, 30.3, 2], [13.1, 31.6, 2], [13.9, 33.4, 6], [14.6, 27.4, 6], [14.9, 25.5, 2], [15.5, 24.0, 2], [16.2, 33.5, 6], [16.7, 27.4, 10], [17.4, 27.5, 2], [21.6, 33.2, 2], [22.3, 39.6, 6], [25.8, 36.7, 6], [26.6, 34.2, 2], [31.8, 47.0, 6], [44.0, 42.8, 6], [80.5, 33.1, 2], [305.7, 436.0, 16], [422.3, 601.9, 6]], "BEB_cross_section_Å²": {"8 eV": 0.0151, "10 eV": 0.669, "12 eV": 1.92, "15 eV": 4.71, "20 eV": 11.7, "30 eV": 22.2, "50 eV": 31.0, "70 eV": 33.1, "100 eV": 32.3, "200 eV": 25.7, "500 eV": 15.1, "1000 eV": 9.15}, "its_peak": {"eV": 75, "Å²": 33.1}, "BEB_rate_coefficient_for_Maxwellian_electrons_m³_per_s": {"kT = 2 eV": {"value": 1.1e-15, "with_the_methods'_highest_and_lowest_ionisation_energies": [1.1e-15, 1.5e-15]}, "kT = 3 eV": {"value": 7.3e-15, "with_the_methods'_highest_and_lowest_ionisation_energies": [7.3e-15, 8.7e-15]}, "kT = 5 eV": {"value": 4.4e-14, "with_the_methods'_highest_and_lowest_ionisation_energies": [4.4e-14, 4.8e-14]}, "kT = 10 eV": {"value": 2.3e-13, "with_the_methods'_highest_and_lowest_ionisation_energies": [2.3e-13, 2.4e-13]}}, "on_G₀W₀'s_levels": {"G₀W₀_levels_[binding_eV,kinetic_eV,electrons,make-up]": [[8.1, 38.5, 2, "54% N 2p, 24% C 2p"], [8.3, 40.2, 4, "64% N 2p"], [8.6, 34.1, 2, "44% C 2p, 20% Hf 5d"], [11.1, 41.8, 6, "41% N 2p, 23% C 2p"], [11.7, 30.8, 2, "43% C 2p, 40% H 1s"], [12.1, 32.2, 2, "74% C 2p, 21% H 1s"], [13.0, 33.8, 6, "53% C 2p, 33% H 1s"], [13.8, 27.6, 8, "60% C 2p, 36% H 1s"], [14.4, 24.5, 2, "63% C 2p, 32% H 1s"], [15.0, 34.0, 6, "49% C 2p, 27% N 2p"], [15.4, 27.9, 10, "51% C 2p, 25% H 1s"], [16.0, 27.5, 2, "47% C 2p, 22% N 2p"], [19.1, 34.1, 2, "37% C 2s, 37% H 1s"], [19.8, 40.7, 6, "32% H 1s, 23% C 2p"], [22.8, 37.2, 8, "50% C 2s, 31% H 1s"], [26.9, 47.6, 6, "41% N 2s, 27% C 2s"], [39.1, 42.8, 6, "96% Hf 5p"], [71.9, 33.5, 2, "96% Hf 5s", "DFT's"], [279.7, 435.5, 16, "99% C 1s", "DFT's"], [391.3, 601.4, 6, "100% N 1s", "DFT's"]], "BEB_cross_section_Å²": {"10 eV": 1.24, "12 eV": 2.94, "15 eV": 6.83, "20 eV": 15.3, "30 eV": 27.2, "50 eV": 36.5, "70 eV": 38.2, "100 eV": 36.9, "200 eV": 29.0, "500 eV": 16.9, "1000 eV": 10.2}, "its_peak": {"eV": 71, "Å²": 38.2}, "BEB_rate_coefficient_for_Maxwellian_electrons_m³_per_s": {"kT = 2 eV": 1.6e-15, "kT = 3 eV": 1e-14, "kT = 5 eV": 5.9e-14, "kT = 10 eV": 2.8e-13}, "agreement": "Its first level, at 8.08 eV, is 2% above ωB97M-V's vertical ionisation energy. Its peak is 15% above that on Hartree–Fock's levels, and its rate at kT = 3 eV is 43% above theirs."}, "in_ωB97M-V": {"dipole_moment_D": 1.36, "mean_polarisability_Å³": 25.8}, "atoms_in_ωB97X-D3(BJ)_Å": "Hf 0.000 0.000 0.000; C -1.316 2.632 -1.332; C -0.276 2.225 -0.277; H -1.019 2.302 -2.342; H -1.476 3.724 -1.391; H -2.302 2.180 -1.127; H -0.565 2.644 0.708; H 0.698 2.696 -0.510; C 1.537 -1.471 -2.397; N 0.382 -0.817 -1.826; C -0.736 -0.717 -2.746; H 2.351 -1.525 -1.658; H 1.308 -2.506 -2.717; H 1.921 -0.931 -3.285; H -1.593 -0.209 -2.264; H -1.094 -1.711 -3.078; H -0.485 -0.128 -3.650; C 1.719 -0.759 2.605; N 1.570 -0.218 1.275; C 2.798 0.330 0.729; H 0.757 -1.155 2.967; H 2.063 0.007 3.328; H 2.452 -1.589 2.633; H 3.196 1.162 1.342; H 2.623 0.739 -0.285; H 3.594 -0.434 0.636; C -2.755 -1.617 0.357; N -1.739 -0.691 0.800; C -2.035 -0.078 2.082; H -2.478 -2.053 -0.615; H -3.741 -1.124 0.238; H -2.891 -2.453 1.071; H -2.123 -0.826 2.895; H -2.973 0.511 2.060; H -1.228 0.621 2.374", "run_times": ["ωB97X-D3(BJ) relaxations of a neutral species, with its vibrations, and its single points in four functionals and with spin–orbit coupling, and its ions at that structure, its Hartree–Fock orbitals and its dipole in small fields, in PySCF (35 atoms): 2,554 s on 16 vCPUs (AMD EPYC).", "ωB97X-D3(BJ) single points of a neutral and its cation, with the neutral's Hartree–Fock orbitals and G0W0 levels, in PySCF (35 atoms): 675 s on 32 vCPUs (AMD EPYC)."]}